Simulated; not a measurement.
{"material": "amorphous SiO₂/largely crystalline HfO₂ with an oxide layer of 75% La and 25% Mg", "family": "dipole layers between amorphous silica and largely crystalline hafnia", "design": {"dopant": "La", "codopant": "Mg", "share": 25}, "added_cations_1e14_per_cm2": {"La": 5.44, "Mg": 1.81}, "method": "Learned potentials made this structure. NEP89 quenched the two films, and PET-MAD relaxed them, and then, with every mass set to 25 u, melted the middle of the stack at 5000 K, held it at 3200 K for 4.5 ps, cooled it to 1400 K in 9 ps and then to 100 K, and relaxed it. r²SCAN at 500 eV (PAW, Γ point, dipole correction) then relaxed it for up to 12 steps, towards 0.12 eV/Å. Atoms tagged 0 stayed where the potentials put them, and those tagged 2 moved as one body. The undoped stacks' and crystalline oxides' values were calculated beforehand in the DFT code, with the same PAW files. A threshold shift is the vacuum step of a blank, which is the same stack with a layer of HfO₂, less this stack's.", "check_against_measurements": "This method missed its check: for six elements, differences between mean shifts were 0.32 V off, where 0.25 was allowed and predicting no change gives 0.44. That supports a large change's direction, and not its size. The other quantities are unchecked.", "limits": "There is no silicon channel, gate metal or fixed charge, and the layer was put at the interface by hand. The potentials have no explicit long-range electrostatics. PET-MAD's energies favour large dipoles more than r²SCAN's do, so it probably exaggerates differences between layers. The slab's free faces can set its gap. The melt's height is fixed by an assumed volume for each oxide, which the added thickness mostly repeats.", "note": "This is one small glass. Its step scatters from glass to glass by 0.6 to 1.2 V, depending on the layer, so only the mean of many is a prediction. A state's shares are as the DFT code divides it among the atoms, and another division would give other shares.", "zero_of_the_shifts": "The blank only adds HfO₂ to HfO₂, which should shift nothing, yet its vacuum step lies 0.26 ± 0.05 V from that of the stack with no layer, for an unknown cause. So the zero of these shifts is unsure by about that much, and those from the blank were mostly more negative than the measured ones.", "threshold_shift_of_all_cells_V": {"mean": -0.544, "standard_error": 0.069, "cells": 126, "mean_from_the_stack_with_no_layer": -0.279}, "r2SCAN": {"vacuum_step_hafnia_less_silica_eV": -0.757, "slab_gap_eV": 3.814, "highest_filled_state_shares": {"O": 0.94, "Si": 0.0, "Hf": 0.05, "La": 0.0, "Mg": 0.0}, "lowest_empty_state_shares": {"O": 0.03, "Si": 0.0, "Hf": 0.0, "La": 0.97, "Mg": 0.0}, "threshold_shift_V": -0.918, "largest_force_left_eV_per_angstrom": 0.049, "dopants": {"La": {"effective_coordination_number": 5.04, "oxygen_bond_angstrom": 2.409, "share_of_its_oxygens_on_Si": 0.3, "share_of_its_oxygens_on_Hf": 0.87}, "Mg": {"effective_coordination_number": 4.05, "oxygen_bond_angstrom": 2.003, "share_of_its_oxygens_on_Si": 1.0, "share_of_its_oxygens_on_Hf": 0.25}}, "Si_O_Si_bridges": 40, "oxygens_on_one_Si": 16, "O_O_bonds": 0}, "structure_from_the_learned_potentials": {"cell_angstrom": [10.5, 10.5, 29.0], "elements": "O O O Si O O O Si Si Si O O O O Si O O O O O O O O O O Si Si O O O Si Si O Si O O Si O O O Si Si Si O Si O O Si O O O O O O O O Si O Si O O Si Si O Si O Si Si O Si O O O Hf O O Hf O O Hf O O O Hf O O Hf Hf Hf O O Hf Hf O O O Hf Hf O O O O O O O Hf O Hf Hf Hf O O O O O O O Hf O O Hf O O Hf O Hf O O O Hf Hf O Hf O O O O O O O O Hf Hf O O O La O La Mg La O O La O O O O O La Mg La O", "tags": "1001110110101101100000101001101011100010000010100111001000101100001101112212211111121222211122112122221221111212122211112211211111112121122221211111111111111111111", "positions_angstrom": [[6.527, 1.259, 11.243], [8.244, 7.063, 5.07], [1.873, 1.411, 6.889], [3.791, 5.862, 13.927], [3.287, 4.132, 10.287], [2.211, 6.382, 10.125], [1.326, 9.439, 7.158], [4.418, 2.766, 13.892], [10.001, 2.647, 9.552], [7.905, 9.722, 8.365], [9.087, 1.703, 10.526], [9.821, 8.393, 6.348], [6.97, 3.785, 12.167], [7.803, 5.288, 14.525], [4.308, 3.884, 6.278], [8.768, 10.467, 16.143], [5.699, 3.399, 9.996], [9.495, 9.501, 8.695], [7.973, 9.884, 5.155], [5.726, 4.216, 5.555], [7.394, 2.097, 5.422], [3.8, 10.243, 7.383], [9.048, 9.839, 11.875], [7.485, 3.846, 7.472], [7.656, 5.94, 9.39], [7.238, 3.66, 5.859], [0.405, 1.994, 6.638], [2.684, 0.922, 11.386], [4.135, 4.32, 14.364], [1.698, 5.361, 7.625], [7.861, 6.74, 13.766], [2.68, 9.256, 8.006], [4.822, 6.262, 10.903], [3.212, 9.958, 10.896], [0.964, 2.624, 10.238], [7.784, 0.582, 7.485], [1.443, 4.853, 6.095], [3.001, 4.612, 5.584], [4.526, 2.744, 12.254], [8.394, 4.509, 5.08], [8.338, 4.94, 8.33], [3.43, 1.327, 7.279], [1.965, 6.646, 8.564], [0.536, 7.417, 8.621], [6.157, 10.225, 10.933], [4.382, 4.26, 7.882], [9.362, 4.115, 9.354], [0.031, 8.687, 7.751], [7.431, 8.528, 7.327], [2.314, 9.603, 9.554], [3.327, 8.846, 12.014], [8.374, 1.503, 13.201], [0.649, 3.451, 6.002], [0.347, 5.81, 5.291], [7.184, 9.604, 9.79], [4.195, 2.248, 6.191], [9.213, 5.822, 5.606], [9.158, 5.789, 7.233], [5.951, 2.732, 11.479], [9.852, 1.128, 5.758], [7.269, 6.776, 12.222], [1.519, 2.0, 11.639], [8.248, 0.815, 5.931], [3.086, 7.684, 7.946], [8.273, 8.459, 5.912], [10.147, 2.132, 8.034], [3.354, 5.612, 10.986], [4.247, 3.39, 9.229], [3.798, 1.894, 8.751], [9.29, 0.924, 11.976], [5.039, 9.413, 15.592], [6.252, 9.392, 12.3], [9.197, 0.967, 21.654], [5.274, 9.804, 22.355], [3.587, 0.942, 17.783], [4.0, 2.661, 23.553], [5.473, 6.124, 22.042], [7.236, 7.784, 14.921], [9.551, 7.779, 21.2], [1.961, 4.518, 19.889], [0.335, 1.162, 12.402], [1.962, 6.61, 20.265], [5.159, 6.731, 13.852], [2.893, 7.687, 23.299], [9.402, 7.156, 13.461], [1.105, 4.337, 21.859], [5.367, 2.591, 22.012], [7.827, 0.924, 23.19], [0.436, 6.333, 21.842], [3.083, 4.374, 18.286], [1.666, 2.462, 20.1], [9.618, 9.76, 17.861], [2.653, 4.34, 23.162], [3.454, 9.642, 23.747], [9.016, 3.686, 21.347], [7.233, 6.904, 20.996], [0.035, 2.535, 22.119], [3.114, 1.083, 19.663], [6.073, 8.072, 22.844], [6.922, 5.912, 23.54], [3.86, 4.244, 21.517], [6.388, 4.31, 21.635], [3.092, 6.786, 15.076], [8.787, 9.445, 23.153], [1.199, 8.282, 22.389], [7.774, 3.279, 14.14], [1.543, 4.66, 15.661], [7.729, 7.497, 19.099], [9.485, 1.995, 16.501], [8.048, 7.546, 22.714], [8.139, 9.473, 19.28], [9.196, 2.594, 23.672], [7.267, 2.922, 19.168], [1.522, 2.67, 23.724], [1.624, 6.096, 23.603], [1.177, 0.678, 22.184], [0.278, 9.55, 19.675], [1.532, 8.136, 18.785], [9.209, 7.724, 17.709], [5.037, 6.17, 19.937], [10.285, 9.774, 21.591], [3.927, 7.714, 21.641], [6.099, 7.915, 17.98], [5.444, 7.5, 15.922], [6.211, 10.481, 23.93], [8.938, 3.987, 19.237], [5.576, 9.467, 20.282], [7.641, 2.489, 15.957], [7.862, 5.492, 18.538], [4.464, 8.035, 19.519], [1.324, 3.024, 14.606], [1.022, 9.349, 17.217], [7.959, 4.238, 23.038], [2.907, 9.459, 19.656], [6.49, 0.863, 21.626], [0.041, 5.12, 19.821], [9.334, 1.265, 18.359], [6.721, 2.677, 23.52], [9.352, 5.97, 23.05], [3.877, 0.865, 21.676], [4.078, 5.952, 23.561], [2.818, 5.777, 16.829], [2.753, 1.06, 23.323], [0.862, 1.5, 15.822], [2.935, 5.747, 12.554], [1.112, 6.487, 17.585], [5.516, 4.354, 18.653], [9.839, 3.787, 17.46], [6.734, 0.753, 19.093], [5.019, 7.835, 12.204], [9.836, 5.791, 16.28], [5.882, 2.2, 14.277], [3.358, 7.699, 17.785], [2.802, 10.423, 16.012], [9.792, 3.36, 14.672], [3.223, 1.936, 14.603], [4.809, 2.216, 19.863], [1.791, 3.192, 12.677], [4.922, 5.71, 16.742], [9.152, 7.782, 11.203], [6.588, 5.413, 10.907], [7.008, 10.362, 14.539], [4.714, 10.157, 10.248]]}, "structure_after_r2SCAN": {"cell_angstrom": [10.5, 10.5, 29.0], "elements": "O O O Si O O O Si Si Si O O O O Si O O O O O O O O O O Si Si O O O Si Si O Si O O Si O O O Si Si Si O Si O O Si O O O O O O O O Si O Si O O Si Si O Si O Si Si O Si O O O Hf O O Hf O O Hf O O O Hf O O Hf Hf Hf O O Hf Hf O O O Hf Hf O O O O O O O Hf O Hf Hf Hf O O O O O O O Hf O O Hf O O Hf O Hf O O O Hf Hf O Hf O O O O O O O O Hf Hf O O O La O La Mg La O O La O O O O O La Mg La O", "tags": "1001110110101101100000101001101011100010000010100111001000101100001101112212211111121222211122112122221221111212122211112211211111112121122221211111111111111111111", "positions_angstrom": [[6.58, 1.184, 11.093], [8.244, 7.063, 5.07], [1.873, 1.411, 6.889], [3.865, 5.688, 13.816], [3.321, 4.111, 10.267], [2.22, 6.362, 10.114], [1.326, 9.439, 7.158], [4.42, 2.582, 13.756], [9.992, 2.624, 9.543], [7.905, 9.722, 8.365], [9.15, 1.615, 10.509], [9.821, 8.393, 6.348], [7.026, 3.656, 12.132], [7.808, 5.039, 14.508], [4.308, 3.884, 6.278], [8.83, 10.044, 16.089], [5.751, 3.382, 9.941], [9.495, 9.501, 8.695], [7.973, 9.884, 5.155], [5.726, 4.216, 5.555], [7.394, 2.097, 5.422], [3.8, 10.243, 7.383], [9.312, 9.709, 11.795], [7.485, 3.846, 7.472], [7.659, 5.929, 9.387], [7.238, 3.66, 5.859], [0.405, 1.994, 6.638], [2.663, 0.873, 11.331], [4.181, 4.14, 14.209], [1.698, 5.361, 7.625], [7.929, 6.517, 13.808], [2.68, 9.256, 8.006], [4.849, 6.248, 10.869], [3.198, 9.909, 10.891], [0.981, 2.631, 10.17], [7.784, 0.582, 7.485], [1.443, 4.853, 6.095], [3.001, 4.612, 5.584], [4.58, 2.575, 12.126], [8.394, 4.509, 5.08], [8.338, 4.94, 8.33], [3.43, 1.327, 7.279], [1.965, 6.646, 8.564], [0.536, 7.417, 8.621], [6.168, 10.148, 10.898], [4.382, 4.26, 7.882], [9.339, 4.089, 9.367], [0.031, 8.687, 7.751], [7.431, 8.528, 7.327], [2.299, 9.568, 9.554], [3.269, 8.816, 12.034], [8.365, 1.277, 13.118], [0.649, 3.451, 6.002], [0.347, 5.81, 5.291], [7.169, 9.547, 9.761], [4.195, 2.248, 6.191], [9.213, 5.822, 5.606], [9.158, 5.789, 7.233], [6.015, 2.643, 11.387], [9.852, 1.128, 5.758], [7.456, 6.634, 12.229], [1.568, 2.016, 11.542], [8.248, 0.815, 5.931], [3.086, 7.684, 7.946], [8.273, 8.459, 5.912], [10.147, 2.132, 8.034], [3.385, 5.59, 10.944], [4.284, 3.376, 9.216], [3.798, 1.894, 8.751], [9.373, 0.808, 11.937], [5.06, 9.137, 15.509], [6.262, 9.329, 12.274], [9.422, 0.422, 21.468], [5.499, 9.259, 22.169], [3.542, 0.604, 17.544], [4.225, 2.116, 23.367], [5.698, 5.58, 21.856], [7.254, 7.556, 14.9], [9.773, 7.24, 21.012], [2.248, 4.007, 19.737], [0.371, 1.272, 12.425], [2.24, 6.113, 20.059], [5.22, 6.557, 13.709], [3.118, 7.142, 23.113], [9.517, 6.867, 13.608], [1.33, 3.792, 21.674], [5.592, 2.046, 21.826], [8.052, 0.38, 23.004], [0.661, 5.789, 21.656], [3.293, 3.848, 18.085], [1.884, 1.955, 19.948], [9.856, 9.292, 17.699], [2.878, 3.795, 22.976], [3.679, 9.097, 23.562], [9.24, 3.148, 21.164], [7.465, 6.346, 20.815], [0.26, 1.99, 21.933], [3.307, 0.59, 19.452], [6.298, 7.528, 22.658], [7.147, 5.367, 23.354], [4.084, 3.7, 21.331], [6.613, 3.765, 21.449], [3.219, 6.535, 15.045], [9.012, 8.901, 22.967], [1.424, 7.737, 22.204], [7.771, 3.035, 14.095], [1.659, 4.261, 15.464], [7.92, 7.05, 18.955], [9.573, 1.571, 16.396], [8.273, 7.001, 22.528], [8.443, 8.993, 19.185], [9.421, 2.049, 23.486], [7.539, 2.441, 18.9], [1.747, 2.125, 23.538], [1.849, 5.551, 23.417], [1.402, 0.134, 21.998], [0.555, 9.025, 19.494], [1.787, 7.646, 18.578], [9.408, 7.266, 17.562], [5.272, 5.61, 19.729], [10.51, 9.23, 21.405], [4.152, 7.17, 21.455], [6.295, 7.506, 17.831], [5.439, 7.19, 15.896], [6.436, 9.936, 23.744], [9.15, 3.595, 19.092], [5.876, 8.856, 20.134], [7.702, 1.997, 15.821], [8.063, 5.062, 18.358], [4.677, 7.489, 19.374], [1.269, 2.692, 14.375], [1.223, 8.848, 16.996], [8.184, 3.693, 22.852], [3.193, 8.98, 19.416], [6.715, 0.318, 21.44], [0.304, 4.638, 19.68], [9.657, 0.778, 18.217], [6.946, 2.132, 23.334], [9.577, 5.426, 22.864], [4.102, 0.32, 21.49], [4.303, 5.408, 23.375], [2.999, 5.251, 16.648], [2.978, 0.516, 23.137], [0.844, 1.092, 15.533], [2.934, 5.708, 12.495], [1.333, 6.005, 17.427], [5.752, 3.834, 18.37], [10.008, 3.342, 17.32], [7.027, 0.253, 19.007], [4.974, 7.812, 12.204], [9.994, 5.402, 16.129], [5.867, 2.033, 14.216], [3.622, 7.173, 17.597], [2.822, 10.099, 15.742], [9.779, 3.14, 14.588], [3.217, 1.707, 14.389], [5.051, 1.656, 19.638], [1.912, 3.198, 12.553], [5.116, 5.266, 16.533], [9.399, 7.567, 11.335], [6.626, 5.383, 10.92], [7.025, 10.14, 14.569], [4.7, 10.062, 10.256]]}, "run_times": ["melt and quench of 2 cells with the learned potential PET-MAD, 64 runs (163 atoms): 2,056 to 5,463 s each on 4 vCPUs (AMD EPYC, Intel Xeon).", "r²SCAN relaxation, 126 runs (163 atoms): 130 to 1,142 s each on 16 vCPUs (AMD EPYC, Intel Xeon).", "HSE06 single point, 4 runs (163 atoms): 418 to 1,018 s each on 16 vCPUs (AMD EPYC, Intel Xeon)."]}